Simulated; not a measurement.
{"formula": "RbGdMnS3", "space_group": "Cmcm", "property": "Mössbauer parameters", "of": {"nucleus": "155Gd"}, "method": {"name": "r²SCAN+rVV10", "program": "dft", "known_error": "In our tests its isomer shifts missed 17 measured ones by 0.02 mm/s on average, of a range of 0.7."}, "notes": ["The parameters are for atoms at rest. Velocities are for the γ ray of 86.5 keV. The coupling is eQVzz, for the ground level's tabulated quadrupole moment Q of +1270 mb (Stone, IAEA, INDC(NDS)-0833, 2021).", "The isomer shift is against a source in SmPd₃, from the density at the nucleus by a straight line that is fitted to the measured shifts of 17 sites. Thirteen of those sites are in closely related silicides, and none is in an oxide. In our tests on three metals, Vzz was 0.4 to 1.6 times the measured one.", "Spin–orbit coupling is left out, which can move the gradients at and beside Gd. In our tests it moved some heavy elements' by next to nothing, and Bi's in Bi₂Se₃ by over half.", "The gradients are those of the magnetic state, whose order, uneven filling of the orbitals or slight distortion can give a site a gradient or an asymmetry that the structure's symmetry forbids.", "The remaining notes are on the crystal's structure and ground state.", "Without a U, the gap in r²SCAN+rVV10 of a compound with moments on an open d shell can be several times too narrow.", "r²SCAN+rVV10 can choose the wrong magnetic order, or give one to a crystal that really has none."], "structure": {"cell": {"a": 4.051, "b": 14.451, "c": 10.717}, "sites": [["Rb", "4c", 0, 0.2607, 0.25], ["Gd", "4a", 0, 0, 0], ["Mn", "4c", 0, 0.5392, 0.25], ["S", "4c", 0, 0.9458, 0.25], ["S", "8f", 0, 0.3774, 0.5621]], "relaxed_in": "r²SCAN+rVV10", "starting_structure": "a calculated one from the Open Quantum Materials Database"}, "values": {"sites": {"Gd": {"isomer_shift_mm_per_s": 0.51, "quadrupole_coupling_mm_per_s": 3.86, "Vzz_1e21_V_per_m2": 8.77, "asymmetry": 0.5, "Vzz_axis": "at 77° to its shortest bond (to S)"}}}, "ground_state": {"method": "r²SCAN+rVV10", "program": "dft", "energy_above_hull_meV_per_atom": 12, "magnetic_order": "antiferromagnetic"}, "notes_on_the_results": {"notes": ["No hyperfine field is given, since in our tests at Eu and Gd its contact part was 3 to 8 times the whole measured field."]}, "run_times": {"this_property": ["r²SCAN+rVV10 single point with electric field gradients (24 atoms, 72 k-points, spin-polarised): 99 s on 16 vCPUs (Intel Xeon)."]}}